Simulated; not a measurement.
{"formula": "YMg2Au4Sn", "space_group": "R-3m", "property": "orbital make-up of the electronic states", "method": {"name": "r²SCAN, with Löwdin's projections of the states", "program": "our DFT code", "known_error": "In our tests on 61 crystals, our DFT code and VASP agreed within 0.05 eV on a centre and 1 point on a share nine times in ten, but another choice of orbitals often changes a share by 10 to 60% of itself, and typically moves a centre by 0.1 eV, or by 0.3 for an early metal's d and 0.7 for a metal's p."}, "notes": ["Our DFT code projects the states on free atoms' orbitals, made orthogonal by Löwdin's method, and our own script averages over energy, so counts and shares are approximate.", "A shell's centre is the mean energy of the middle 80% of its filled states, over all its element's atoms, and its marks are the means around their 10% and 90% points. Its count includes its share of the bonds, so a formally empty shell has one too.", "Energies are from the Fermi level, and states are counted down to −12 eV, or −17 for Y 4d, Sn 5s and Sn 5p. A shell may have gaps between its marks, so its centre is a mean and needn't be a level. Weight in a distant band can pull a mark far out, and the centre too.", "Densities of states are of both spins, and are converged to about 5%, except beside narrow peaks and in dips. Those at the Fermi level are averaged over about 0.1 eV, so beside a steep edge they take in its tail.", "The rest of the states lies in shells that aren't named, such as most elements' outer s, or in no orbital, as between the atoms. Most metals' empty p shells aren't projected on, so their neighbours' counts and shares take in part of that weight.", "The d shell of Y is wide enough to take in part of the neighbours' states, so its weight in the filled states and at the Fermi level can be too high.", "These states are calculated without spin–orbit coupling, which would split Au 5d and Sn 5p."], "structure": {"cell": {"a": 4.597, "c": 26.674}, "sites": [["Y", "3a", 0, 0, 0], ["Mg", "6c", 0, 0, 0.2464], ["Au", "6c", 0, 0, 0.1165], ["Au", "6c", 0, 0, 0.3877], ["Sn", "3b", 0, 0, 0.5]], "relaxed_in": "r²SCAN", "starting_structure": "a calculated one from the Alexandria database"}, "values": {"filled_shells": {"Y 4d": {"electrons_per_atom": 2.3, "centre_eV": -2.6, "lower_mark_eV": -5.9, "upper_mark_eV": -0.3}, "Au 5d": {"electrons_per_atom": 9.7, "centre_eV": -4.98, "lower_mark_eV": -6.0, "upper_mark_eV": -3.8}, "Sn 5s": {"electrons_per_atom": 1.8, "centre_eV": -7.22, "lower_mark_eV": -9.8, "upper_mark_eV": -1.9}, "Sn 5p": {"electrons_per_atom": 3.3, "centre_eV": -3.51, "lower_mark_eV": -6.9, "upper_mark_eV": -0.5}}, "states_at_the_fermi_level_per_eV_per_atom": 0.34, "mean_states_per_eV_per_atom_in_ranges_from_the_fermi_level": {"−1.5 to 0 eV": 0.36, "−0.3 to 0 eV": 0.36, "0 to 0.3 eV": 0.34, "0 to 1.5 eV": 0.34}, "shares_at_the_fermi_level_percent": {"Y 4d": 30, "Sn 5p": 20, "Au 5d": 9, "Sn 5s": 2, "the rest": 39}, "states_at_the_fermi_level_per_eV_per_atom_of_its_element": {"Y 4d": 0.8, "Au 5d": 0.063, "Sn 5s": 0.05, "Sn 5p": 0.55}}, "ground_state": {"method": "r²SCAN", "program": "our DFT code", "energy_above_hull_meV_per_atom": 128, "magnetic_order": "none"}, "notes_on_the_results": {"notes": ["Within 1.5 eV of the Fermi level the density of states, per eV and atom and averaged over about 0.1 eV, is highest (0.39) at −0.70 eV. Within 1.5 eV of the Fermi level it is lowest (0.31) at the upper end of that range."]}, "run_times": {"this_property": ["Our DFT code, r²SCAN single point with density of states (8 atoms, 9×9×9 k-mesh, 17×17×17 k-mesh for the density of states): 50 s on 16 vCPUs (Intel Xeon)."]}}